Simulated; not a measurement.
{"formula": "CaCrO3", "space_group": "P-1", "property": "magnetic ordering temperature, exchange couplings and magnons", "method": {"name": "r²SCAN+U (U = 1 eV on Cr) fit to collinear orders' energies, with a classical Monte Carlo", "program": "The DFT code and UppASD 6.0.2", "known_error": "On oxides and fluorides with a U it was mostly too low, and came within a quarter of the measured ordering temperature for 7 of 9 in our first test but only 1 of 11 in a second, where it gave 0.1 to 2 times the measured one, and it was far too high for a ferromagnetic iodide."}, "notes": ["The couplings are from the energies of collinear orders, with the relaxed crystal held. 16 runs were made, in cells of up to 20 atoms. The k-meshes have 80 to 180 points.", "The Curie–Weiss temperature is much rougher than an ordering temperature, and can have the wrong sign where couplings compete.", "A coupling's neighbours are the number of such pairs that an atom of its first site has, on average.", "With the same couplings, quantum spins S would have mean-field and Curie–Weiss temperatures (S + 1)/S times as large as these classical ones.", "With a U the couplings and magnons may still be too strong. Classical spins order too low, which can hide that in the temperature.", "The remaining notes are on the crystal's structure and ground state.", "r²SCAN+U can choose the wrong magnetic order, or give one to a crystal that really has none."], "caution": "Some of these results are doubtful; see the notes after them.", "values": {"curie_temperature_K": 67, "mean_field_temperature_K": 188, "curie_weiss_temperature_K": 188, "model_keeps_the_order": true, "magnon_bandwidth_meV": 89, "spin_wave_stiffness_meV_Å2": 29, "exchange_stiffness_pJ_per_m": 0.4, "mean_spins_with_what_they_induce_μB": {"Cr": 2.0}, "chief_couplings": [{"pair": "Cr–Cr", "distance_Å": 2.95, "neighbours": 1, "J_meV": 10.8}, {"pair": "Cr–Cr", "distance_Å": 2.98, "neighbours": 1, "J_meV": 28.8}, {"pair": "Cr–Cr", "distance_Å": 3.11, "neighbours": 1, "J_meV": 4.5}, {"pair": "Cr–Cr", "distance_Å": 4.74, "neighbours": 1, "J_meV": 0.2}, {"pair": "Cr–Cr", "distance_Å": 5.12, "neighbours": 2, "J_meV": 1.4}, {"pair": "Cr–Cr", "distance_Å": 5.21, "neighbours": 2, "J_meV": 0.32}, {"pair": "Cr–Cr", "distance_Å": 5.26, "neighbours": 2, "J_meV": 0.39}]}, "structure": {"cell": {"a": 5.12, "b": 5.214, "c": 5.689, "alpha": 92.33, "beta": 113.9, "gamma": 118.86}, "sites": [["Ca", "2i", 0.2263, 0.3598, 0.0987], ["Cr", "2i", 0.1845, 0.8293, 0.5236], ["O", "2i", 0.0426, 0.98, 0.7199], ["O", "2i", 0.2505, 0.568, 0.7134], ["O", "2i", 0.3334, 0.8196, 0.2761]], "relaxed_in": "r²SCAN+U (U = 1 eV on Cr)", "starting_structure": "a calculated one from the Alexandria database"}, "ground_state": {"method": "r²SCAN+U", "program": "dft", "energy_above_hull_meV_per_atom": 97, "magnetic_order": "ferromagnetic"}, "notes_on_the_results": {"notes": ["They are fitted to E = −Σ J e·e over pairs of unit vectors, so a positive J favours parallel spins. There are 7 couplings, out to 5.3 Å, which take in those of longer bonds. The fit misses the energies by 0.15 meV per spin, where those energies span 45 meV per spin.", "All of one atom's couplings add up to: Cr +48.6 meV.", "In the model this order is stable against every small turn, so no spiral, canting or other order lies lower.", "In one direction its order has next to no stiffness, since its layers or chains are hardly coupled or since couplings cancel, and a lone layer or chain of such spins never quite orders. So the Monte Carlo's figure is only an estimate: the temperature at which the order spreads across the finite sample that was simulated, or across one of its layers. Whether and where the real crystal orders would depend on its anisotropy and on quantum fluctuations, which are left out.", "The magnons are from linear spin-wave theory without anisotropy. Their stiffness is the geometric mean of three principal values that run from 2.5 to 140 meV Å².", "The remaining notes are on the crystal's structure and ground state.", "Another structure of this formula, one from the Materials Project in space group Pnma, lies 52 meV per atom below the crystal.", "In our tests on oxides of tetravalent or pentavalent Cr, so narrow a gap in r²SCAN with a U was typically a quarter of HSE06's. So it may be several times too narrow, though the only one that we could set against measurement was too wide."]}, "run_times": {"this_property": ["r²SCAN+U single point, 16 runs (spin-polarised): from 5 s (10 atoms, 180 k-points) to 24 s (20 atoms, 80 k-points) on 16 vCPUs, summing to 3.6 min.", "UppASD, classical Heisenberg Monte Carlo temperature scan with the model's ground state and spin waves (2 spins and 10 couplings per cell, supercells of some thousands of spins): 30 s on 16 vCPUs (Intel Xeon).", "Together these used 66 vCPU-minutes."]}}